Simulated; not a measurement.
{"material": "amorphous CaGeO₃ on 4H-SiC", "family": "amorphous insulators on GaN and silicon carbide", "design": {"channel": "4H-SiC", "host": "Ca", "guest": "Ge", "share": 0.5, "nitrogen": 0}, "what": "one cell of amorphous CaGeO₃", "formula": "Ca23Ge23O69", "method": "Quenched from the melt with the learned potential PET-MAD, which also gave the vibrations, and relaxed with its cell in r²SCAN (our DFT code). The gap with vibrations is from one snapshot, so its difference from the gap at rest is noisy. A gap is at Γ. It passes over one filled level for every 20 anions, and up to as many empty ones that are spread over fewer than ten atoms. The optical permittivity is from r²SCAN in VASP.", "check_against_measurements": {"summary": "Barriers for holes were compared with 18 photoemission values from three groups, mostly of simple oxides on GaN. A change of insulator within one group's values was 0.63 eV off, against 1.03 eV for predicting no change, but among the metal oxides alone it was hardly better than predicting no change. Barriers for electrons failed the same check (1.6 eV off, no better than no change), and oxynitrides, the interface's own dipole and the other properties are unchecked.", "properties": {"barrier for holes": {"bar": "missed, with an error in a change of 0.63 eV, where 0.5 was allowed and predicting no change gives 1.03", "least_change_taken_as_resolved": "0.65 eV"}}, "failed": {"barrier for electrons": "an error in a change of 1.63 eV, against a bar of 0.50 and 1.60 for predicting no change"}}, "known_limit": "Against 12 measured cases on GaN and SiC, ten of this method's conduction edges were within about 0.8 eV, as often high as low. MgO's was about 3 eV too low, and that of an oxide of Al and Ti 1.5 eV too high. So a change in the barrier for electrons between insulators was no better than predicting none.", "caveats": ["By our own rule, a cell is partly crystallised if its cations' strongest Bragg peak is over half a perfect crystal's. Glassy ones have 0.15 to 0.4 of it, and some lie between.", "The hybrid's gaps of these glasses can miss those of real films by about 2 eV either way. Silica's is 9.9 eV against a measured 8.9 (Afanas'ev and Stesmans, 2000), and MgO's barriers on GaN are 2.3 eV for holes and 0.1 for electrons, against a measured 1.2 and 2.8 (Supardan and colleagues, 2019)."], "quench_ps": 15.0, "partly_crystallised": false, "density_g_cm3": 3.624, "optical_permittivity_zz": 2.927, "gap_ev": {"r2scan": 3.648, "hse06": 4.774, "dielectric_dependent_pbe0": 6.434, "dielectric_dependent_pbe0_with_vibrations": 6.314}, "cations": {"Ca": {"anions_around": 6.043, "median_bond_angstrom": 2.369}, "Ge": {"anions_around": 4.13, "median_bond_angstrom": 1.765}}, "largest_force_left_ev_angstrom": 0.018, "structure_from_learned_potential": {"lattice_angstrom": [[11.932, 0.0, 0.0], [0.0, 11.932, 0.0], [0.0, 0.0, 11.932]], "sites_fractional": [["O", 0.7485, 0.756, 0.1944], ["O", 0.8899, 0.0904, 0.0127], ["O", 0.5095, 0.3241, 0.767], ["O", 0.4111, 0.1769, 0.593], ["Ca", 0.2225, 0.1606, 0.9404], ["Ca", 0.5699, 0.7654, 0.6861], ["Ca", 0.9244, 0.9123, 0.9867], ["Ca", 0.2527, 0.8046, 0.5136], ["O", 0.0577, 0.2489, 0.9317], ["Ge", 0.9209, 0.2, 0.9218], ["O", 0.0978, 0.7698, 0.0739], ["Ge", 0.0806, 0.2899, 0.3913], ["Ge", 0.6341, 0.8062, 0.9537], ["O", 0.6599, 0.4578, 0.9866], ["Ca", 0.097, 0.4938, 0.6107], ["Ge", 0.7097, 0.326, 0.0121], ["Ca", 0.5788, 0.5098, 0.8168], ["O", 0.5855, 0.6681, 0.961], ["O", 0.5718, 0.8956, 0.8604], ["Ca", 0.1556, 0.8351, 0.2507], ["O", 0.6511, 0.7456, 0.4935], ["Ca", 0.8416, 0.032, 0.6889], ["O", 0.5393, 0.7005, 0.2662], ["Ca", 0.8614, 0.3137, 0.6301], ["O", 0.0912, 0.3891, 0.2882], ["O", 0.2823, 0.298, 0.759], ["Ca", 0.8792, 0.7138, 0.8106], ["Ge", 0.6343, 0.0741, 0.2902], ["O", 0.5144, 0.5858, 0.6294], ["O", 0.1118, 0.9921, 0.0082], ["O", 0.7171, 0.6251, 0.7452], ["O", 0.3471, 0.1168, 0.0706], ["O", 0.3906, 0.3028, 0.2271], ["Ca", 0.0297, 0.0031, 0.4683], ["O", 0.2361, 0.9976, 0.4797], ["O", 0.8956, 0.8857, 0.52], ["O", 0.7787, 0.7957, 0.9575], ["O", 0.7036, 0.9058, 0.6381], ["O", 0.3391, 0.0206, 0.8341], ["Ge", 0.3655, 0.8948, 0.7605], ["Ge", 0.0754, 0.8847, 0.7281], ["Ge", 0.4149, 0.1678, 0.1851], ["O", 0.9413, 0.8936, 0.7978], ["Ge", 0.767, 0.8145, 0.5424], ["O", 0.5749, 0.8621, 0.0875], ["O", 0.3712, 0.5278, 0.8598], ["O", 0.4267, 0.5688, 0.4091], ["O", 0.3883, 0.7615, 0.8156], ["Ge", 0.2726, 0.4185, 0.8611], ["O", 0.3486, 0.5911, 0.1747], ["Ge", 0.1805, 0.8659, 0.986], ["Ca", 0.237, 0.6632, 0.7683], ["Ge", 0.7028, 0.3807, 0.2709], ["O", 0.8575, 0.7034, 0.6063], ["O", 0.7206, 0.3775, 0.7441], ["O", 0.6488, 0.2232, 0.9252], ["O", 0.1513, 0.0252, 0.2676], ["O", 0.6903, 0.2909, 0.1548], ["Ge", 0.0323, 0.6357, 0.0713], ["Ca", 0.9949, 0.0768, 0.1716], ["O", 0.3835, 0.0945, 0.3152], ["Ge", 0.4026, 0.2973, 0.6723], ["O", 0.1555, 0.4869, 0.7999], ["Ca", 0.0042, 0.4396, 0.9069], ["O", 0.0624, 0.0167, 0.6575], ["O", 0.0828, 0.8219, 0.4228], ["O", 0.7841, 0.0947, 0.2805], ["O", 0.208, 0.2156, 0.4171], ["Ge", 0.3975, 0.549, 0.5555], ["O", 0.2665, 0.3463, 0.9848], ["O", 0.9277, 0.6154, 0.9704], ["O", 0.96, 0.6492, 0.2025], ["Ge", 0.8059, 0.5601, 0.6464], ["Ca", 0.749, 0.6008, 0.0659], ["O", 0.8558, 0.3252, 0.9831], ["O", 0.3153, 0.8451, 0.0327], ["Ca", 0.6354, 0.5762, 0.4174], ["O", 0.1339, 0.8062, 0.8578], ["O", 0.6621, 0.1402, 0.6979], ["O", 0.9262, 0.5045, 0.7143], ["O", 0.0663, 0.7582, 0.6448], ["Ca", 0.2476, 0.0803, 0.6462], ["Ca", 0.9252, 0.5081, 0.3605], ["Ge", 0.6484, 0.2567, 0.7787], ["Ca", 0.4539, 0.2793, 0.4104], ["Ca", 0.4574, 0.9885, 0.9913], ["Ca", 0.2463, 0.423, 0.1599], ["O", 0.7807, 0.4913, 0.5224], ["O", 0.3833, 0.3986, 0.5622], ["O", 0.8497, 0.1439, 0.523], ["Ge", 0.8844, 0.7704, 0.2553], ["Ca", 0.5648, 0.0413, 0.5783], ["O", 0.5972, 0.1421, 0.411], ["O", 0.8815, 0.1925, 0.7824], ["Ge", 0.9865, 0.7414, 0.5067], ["O", 0.9465, 0.8916, 0.207], ["O", 0.6242, 0.9273, 0.3145], ["O", 0.029, 0.6025, 0.4831], ["O", 0.4437, 0.9054, 0.6367], ["O", 0.5909, 0.3942, 0.3593], ["Ca", 0.4004, 0.6684, 0.9987], ["Ge", 0.6165, 0.8164, 0.2212], ["O", 0.9895, 0.1719, 0.3461], ["O", 0.3131, 0.7699, 0.3353], ["O", 0.7566, 0.5139, 0.2457], ["Ge", 0.8418, 0.183, 0.3853], ["O", 0.2322, 0.886, 0.6885], ["O", 0.0264, 0.3429, 0.5156], ["Ge", 0.2464, 0.0802, 0.3618], ["Ge", 0.395, 0.6597, 0.2928], ["O", 0.271, 0.6126, 0.5886], ["O", 0.8188, 0.3239, 0.3523], ["O", 0.8669, 0.7208, 0.3905], ["O", 0.1188, 0.5237, 0.0561], ["O", 0.5524, 0.1044, 0.17]]}, "structure_after_r2scan": {"lattice_angstrom": [[12.012, 0.148, 0.013], [0.148, 11.969, 0.261], [0.013, 0.261, 11.788]], "sites_fractional": [["O", 0.7495, 0.759, 0.1927], ["O", 0.8903, 0.0928, 0.0109], ["O", 0.5103, 0.3151, 0.7714], ["O", 0.4112, 0.1744, 0.5974], ["Ca", 0.2179, 0.1616, 0.939], ["Ca", 0.5685, 0.759, 0.6823], ["Ca", 0.9222, 0.9143, 0.9886], ["Ca", 0.2528, 0.8022, 0.5094], ["O", 0.0548, 0.2516, 0.9225], ["Ge", 0.9196, 0.2041, 0.9173], ["O", 0.0898, 0.7749, 0.0733], ["Ge", 0.0778, 0.2902, 0.3861], ["Ge", 0.6266, 0.8151, 0.953], ["O", 0.6599, 0.4603, 0.9866], ["Ca", 0.1003, 0.4835, 0.6127], ["Ge", 0.7127, 0.3282, 0.0156], ["Ca", 0.5781, 0.5021, 0.8125], ["O", 0.5863, 0.676, 0.9677], ["O", 0.5517, 0.8993, 0.8573], ["Ca", 0.1553, 0.8413, 0.2452], ["O", 0.6555, 0.7474, 0.4968], ["Ca", 0.842, 0.03, 0.6925], ["O", 0.5407, 0.7056, 0.2698], ["Ca", 0.8581, 0.3141, 0.6218], ["O", 0.0881, 0.3935, 0.282], ["O", 0.2843, 0.2974, 0.7653], ["Ca", 0.868, 0.7238, 0.8108], ["Ge", 0.6373, 0.076, 0.2915], ["O", 0.5163, 0.5816, 0.6248], ["O", 0.1123, 0.9926, 0.0024], ["O", 0.7171, 0.6197, 0.7477], ["O", 0.3483, 0.1216, 0.0699], ["O", 0.3932, 0.3056, 0.2244], ["Ca", 0.0286, 0.0016, 0.4683], ["O", 0.2327, 0.9938, 0.4743], ["O", 0.8952, 0.8841, 0.5179], ["O", 0.7703, 0.8123, 0.9484], ["O", 0.7081, 0.8974, 0.6483], ["O", 0.3304, 0.0117, 0.8314], ["Ge", 0.3684, 0.8884, 0.7606], ["Ge", 0.0796, 0.8807, 0.7273], ["Ge", 0.4171, 0.1717, 0.1826], ["O", 0.9464, 0.8918, 0.7991], ["Ge", 0.7699, 0.8132, 0.5462], ["O", 0.5741, 0.8714, 0.088], ["O", 0.3734, 0.5204, 0.8608], ["O", 0.4275, 0.5678, 0.4079], ["O", 0.3905, 0.7506, 0.8118], ["Ge", 0.2735, 0.4162, 0.8644], ["O", 0.3545, 0.5917, 0.1742], ["Ge", 0.1788, 0.865, 0.9831], ["Ca", 0.2355, 0.6613, 0.7658], ["Ge", 0.7024, 0.3854, 0.2764], ["O", 0.862, 0.6996, 0.6106], ["O", 0.7158, 0.3755, 0.7371], ["O", 0.6561, 0.225, 0.932], ["O", 0.1523, 0.0314, 0.2585], ["O", 0.6968, 0.2953, 0.1625], ["Ge", 0.0301, 0.6404, 0.0699], ["Ca", 0.9893, 0.0795, 0.1707], ["O", 0.3831, 0.0952, 0.3144], ["Ge", 0.4036, 0.2916, 0.6774], ["O", 0.1576, 0.4874, 0.8002], ["Ca", 0.0053, 0.4442, 0.9086], ["O", 0.0655, 0.0147, 0.6557], ["O", 0.0829, 0.8213, 0.4192], ["O", 0.7863, 0.0966, 0.2828], ["O", 0.2048, 0.2137, 0.4126], ["Ge", 0.3979, 0.5455, 0.5554], ["O", 0.2589, 0.3437, 0.9915], ["O", 0.9239, 0.6215, 0.971], ["O", 0.9583, 0.6501, 0.2028], ["Ge", 0.8104, 0.5571, 0.6522], ["Ca", 0.7447, 0.6024, 0.0663], ["O", 0.8571, 0.3274, 0.9823], ["O", 0.3115, 0.839, 0.0345], ["Ca", 0.6331, 0.5773, 0.426], ["O", 0.1391, 0.8021, 0.8578], ["O", 0.6639, 0.1363, 0.7042], ["O", 0.9287, 0.4921, 0.7176], ["O", 0.069, 0.7573, 0.6447], ["Ca", 0.2496, 0.072, 0.6403], ["Ca", 0.9251, 0.5118, 0.3657], ["Ge", 0.6527, 0.2528, 0.7818], ["Ca", 0.4559, 0.2796, 0.41], ["Ca", 0.4422, 0.9841, 0.9935], ["Ca", 0.2473, 0.428, 0.1617], ["O", 0.785, 0.4951, 0.5256], ["O", 0.3849, 0.3961, 0.5642], ["O", 0.8551, 0.1385, 0.5249], ["Ge", 0.8843, 0.7718, 0.2542], ["Ca", 0.5669, 0.0405, 0.5873], ["O", 0.5987, 0.1396, 0.4136], ["O", 0.8761, 0.1926, 0.7792], ["Ge", 0.9895, 0.7396, 0.5068], ["O", 0.9436, 0.8943, 0.2043], ["O", 0.6304, 0.9284, 0.3151], ["O", 0.0327, 0.6007, 0.4864], ["O", 0.4454, 0.906, 0.6349], ["O", 0.5904, 0.3974, 0.365], ["Ca", 0.4018, 0.663, 0.995], ["Ge", 0.6182, 0.8206, 0.2227], ["O", 0.9885, 0.1752, 0.3421], ["O", 0.3127, 0.7713, 0.3297], ["O", 0.7555, 0.5174, 0.2483], ["Ge", 0.8427, 0.1824, 0.3858], ["O", 0.2364, 0.8779, 0.685], ["O", 0.0246, 0.3427, 0.5109], ["Ge", 0.2449, 0.081, 0.3552], ["Ge", 0.3971, 0.6623, 0.2896], ["O", 0.2722, 0.6099, 0.5876], ["O", 0.8155, 0.3251, 0.3632], ["O", 0.8703, 0.7206, 0.3923], ["O", 0.122, 0.5326, 0.0518], ["O", 0.556, 0.1119, 0.1703]]}, "run_times": ["r²SCAN and HSE06 on the channel's crystal in our DFT code (8 atoms): 8 s on 16 vCPUs (Intel Xeon).", "melt, quench and vibrations of the glass with PET-MAD, 6 runs (115 atoms): 1,063 to 2,208 s each on 4 vCPUs (AMD EPYC, Intel Xeon).", "r²SCAN relaxation of the glass in our DFT code, 6 runs (115 atoms): 209 to 1,863 s each on 16 vCPUs (Intel Xeon).", "levels of the glass in our DFT code, once with HSE06 and twice with dielectric-dependent PBE0, 6 runs (115 atoms): 537 to 1,108 s each on 16 vCPUs (Intel Xeon).", "melt and quench of the insulator on the channel with PET-MAD, 10 runs (285 atoms): 539 to 1,440 s each on 16 vCPUs (AMD EPYC, Intel Xeon).", "r²SCAN relaxation of the stack in our DFT code, 10 runs (381 atoms): 251 to 680 s each on 16 vCPUs (Intel Xeon)."]}